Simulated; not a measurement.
{"formula": "Sr3Au6Sn2Si", "space_group": "P-3m1", "property": "relaxed structure and formation energy", "method": {"name": "r²SCAN", "program": "dft", "known_error": "On alloys and other crystals with few anions or none in our tests, it missed measured formation enthalpies by 0.05 eV per atom and volumes by 1.5% on average. Its competing phases and elements may have used any of our builds. Put on one zero, their energies agreed within 0.13 meV per atom in nine of ten, but about one magnetic run in fifty ended in another state."}, "notes": ["The values with spin–orbit coupling rest on a further run, with no atom moved. All the others leave it out.", "The hull is built from a list of measured and predicted phases of these elements, in the same method. Most of those were relaxed by a learned potential and then loosely by DFT, which in a few left the potential's cell as it was.", "In our tests the cohesive energies of 22 transition metals missed by 0.4 eV per atom on average, and a compound carries its elements' errors in proportion.", "The states at the Fermi level are averaged over about 0.1 eV.", "A label such as Sr1 counts that element's sites, in the structure's order.", "The formation energy is relative to fcc Sr (ferromagnetic in r²SCAN, unlike the real metal; the moments lower that metal by about 8 meV per Sr atom), fcc Au, grey Sn and diamond Si.", "Our list of phases has no other structure of this formula, so none was compared.", "r²SCAN puts grey tin, the reference for Sn, about 0.1 eV per atom too far below white tin, the metal (against the real difference in Mehl et al., arXiv:2010.07168). So a metal's formation energy can be about 0.1 eV too high for each Sn atom, as our fit to measured intermetallics also finds, with a wide scatter. That changes its energy above the hull only where elemental Sn is a competing phase."], "values": {"formation_energy_eV_per_atom": -0.572, "energy_above_hull_meV_per_atom": 105, "cohesive_energy_eV_per_atom": 3.66, "band_gap_eV": 0.0, "states_at_fermi_level_per_eV_per_atom": 0.35, "unenhanced_sommerfeld_coefficient_mJ_per_K2_per_mol_of_atoms": 0.83, "density_g_per_cm3": 9.2, "volume_Å3_per_atom": 25.72, "magnetic_order": "none", "formation_energy_with_spin_orbit_eV_per_atom": -0.569, "band_gap_with_spin_orbit_eV": 0.0, "states_at_fermi_level_with_spin_orbit_per_eV_per_atom": 0.36, "dimensions_of_bonding": 3, "is_polar": false, "nearest_neighbours_Å": {"Au–Si": 2.45, "Au–Sn": 2.72, "Sr–Au": 3.27}, "neighbours": {"Sr1": "6 Au at 3.37 Å and 6 Sn at 3.83 Å", "Sr2": "9 Au (6 at 3.27 and 3 at 3.41 Å) and 1 Sn at 3.41 Å", "Au": "1 Si at 2.45 Å, 1 Sn at 2.72 Å (Si–Au–Sn 167°), 6 Au (2 at 3.11, 2 at 3.42 and 2 at 3.51 Å) and 4 Sr (2 at 3.27, 1 at 3.37 and 1 at 3.41 Å)", "Sn": "3 Au at 2.72 Å and 4 Sr (1 at 3.41 and 3 at 3.83 Å) [3 more Sr at 4.29 Å]", "Si": "6 Au at 2.45 Å [octahedron]"}, "lowest_mixture_of_other_formulas": [{"formula": "SrAu3Si", "space_group": "P4/nmm", "share_of_atoms": 0.417, "formation_energy_eV_per_atom": -0.606, "structure_is_by_analogy": true}, {"formula": "SrAuSn", "space_group": "Pnma", "share_of_atoms": 0.25, "formation_energy_eV_per_atom": -0.815, "structure_is_from": "the Materials Project"}, {"formula": "SrAu2Sn2", "space_group": "P4/nmm", "share_of_atoms": 0.208, "formation_energy_eV_per_atom": -0.585, "structure_is_from": "the Materials Project"}, {"formula": "SrAu2", "space_group": "Imma", "share_of_atoms": 0.125, "formation_energy_eV_per_atom": -0.793, "structure_is_from": "the Materials Project"}], "energy_above_that_mixture_meV_per_atom": 105}, "structure": {"cell": {"a": 6.529, "c": 8.36}, "sites": [["Sr", "1a", 0, 0, 0], ["Sr", "2d", "1/3", "2/3", 0.3262], ["Au", "6i", 0.1747, 0.8253, 0.6732], ["Sn", "2d", "1/3", "2/3", 0.9181], ["Si", "1b", 0, 0, 0.5]], "relaxed_in": "r²SCAN", "before_relaxation": {"source": "a calculated one from the Alexandria database", "space_group": "P-3m1", "cell": {"a": 6.55, "c": 8.434}, "sites": [["Sr", "1a", 0, 0, 0], ["Sr", "2d", "1/3", "2/3", 0.3332], ["Au", "6i", 0.1743, 0.8257, 0.6771], ["Sn", "2d", "1/3", "2/3", 0.9254], ["Si", "1b", 0, 0, 0.5]]}}, "notes_on_the_results": {"notes": ["DFT reaches this structure both by itself and after a learned potential has taken the relaxation's first steps. No distortion of lower symmetry was looked for, except any that an order of spins or orbitals brings, so the crystal may be unstable against one.", "No lower state came from starting with parallel spins."]}, "run_times": {"relaxation_and_ground_state": ["The learned potential PET-MAD, first guess at the structure, which DFT may not use (12 atoms): 16 s on 4 vCPUs (AMD EPYC).", "r²SCAN single point, 6 runs (12 atoms): from 13 s (144 k-points, light settings) to 48 s (288 k-points) on 4 vCPUs (Intel Xeon), summing to 2.6 min.", "r²SCAN relaxation (12 atoms, 144 k-points, 6 steps): 19 s on 16 vCPUs (Intel Xeon).", "r²SCAN relaxation (12 atoms, 4×4×4 k-mesh, 4 steps): 18 s on 4 vCPUs (Intel Xeon).", "r²SCAN single point with band energies (12 atoms, 144 k-points, bands at 104 k-points): 22 s on 16 vCPUs (Intel Xeon).", "r²SCAN single point with density of states (12 atoms, 72 k-points, 576-point k-mesh for the density of states): 12 s on 16 vCPUs (Intel Xeon).", "r²SCAN+SOC single point with density of states (12 atoms, 72 k-points, 576-point k-mesh for the density of states): 48 s on 16 vCPUs (Intel Xeon).", "Together these used 40 vCPU-minutes."]}}